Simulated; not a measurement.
{"formula": "Sr4ZnGa", "space_group": "P4/mmm", "property": "magnetic ground state among collinear orders", "method": {"name": "r²SCAN+rVV10", "program": "dft", "known_error": "On metals with no moment on V to Ni or in an f shell in our tests, it told rightly whether a magnet has a net moment or is an antiferromagnet in 4 of 7, gave moments to 7 of 18 that have no magnetic order, and made weak magnets' moments several times too large. Its competing phases and elements may have used any of our builds. Put on one zero, their energies agreed within 0.13 meV per atom in nine of ten, but about one magnetic run in fifty ended in another state."}, "notes": ["The moments are spins alone, and a site's is that within a sphere whose radius is about 0.4 of its atom's shortest bond.", "A label such as Sr1 counts that element's sites, in the structure's order.", "The polarisation is averaged over about 0.1 eV."], "caution": "Some of these results are doubtful; see the notes after them.", "structure": {"cell": {"a": 3.915, "c": 14.361}, "sites": [["Sr", "2g", 0, 0, 0.3709], ["Sr", "2h", 0.5, 0.5, 0.1301], ["Zn", "1a", 0, 0, 0], ["Ga", "1d", 0.5, 0.5, 0.5]], "relaxed_in": "r²SCAN+rVV10", "starting_structure": "a calculated one from the Alexandria database"}, "values": {"magnetic_order": "ferromagnetic", "kind_of_order_is_decided_in_this_method": true, "net_moment_μB_per_formula_unit": 0.56, "magnetisation_T": 0.029, "site_moments_μB": {"Sr1": 0.03, "Zn": -0.05, "Ga": 0.09}, "spin_polarisation_at_fermi_level_percent": 5, "list_of_orders": [{"order": "parallel spins", "energy_meV_per_magnetic_atom": -6.7}, {"order": "no moments", "energy_meV_per_magnetic_atom": 0}]}, "ground_state": {"method": "r²SCAN+rVV10", "program": "dft", "energy_above_hull_meV_per_atom": 18}, "notes_on_the_results": {"notes": ["By their coarse meshes of k-points, the list's energies can be several meV off.", "DFT often gives a metal weak moments that the real one lacks, so this one's may not be real.", "This is the lowest state found from five collinear starts. The list's distances and energies, per Zn, are from rougher runs with fewer k-points, on the structure relaxed from parallel spins. With the two compared states relaxed and with the full k-points, the best other state lies 5.6 meV per Zn higher. Most of the moment lies outside the spheres of the atoms that count as magnetic, so these energies aren't couplings between those atoms' spins."]}}